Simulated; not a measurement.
{"formula": "Ti4ZnSnN2", "space_group": "P-6m2", "property": "Mössbauer parameters", "of": {"nucleus": "119Sn"}, "method": {"name": "r²SCAN", "program": "dft", "known_error": "In our tests its isomer shifts missed 27 measured ones by 0.12 mm/s on average, and its splittings were typically a quarter off, and too large for tin(II)."}, "notes": ["The parameters are for atoms at rest. Velocities are for the γ ray of 23.87 keV. The splitting has the sign of eQVzz, for the excited level's tabulated quadrupole moment Q of −132 mb (Stone, IAEA, INDC(NDS)-0833, 2021).", "The isomer shift is against CaSnO₃ or SnO₂, from the density at the nucleus by a straight line that is fitted to the measured shifts of 27 sites. How well it ranks similar crystals hasn't been tested.", "Spin–orbit coupling is left out, which can move the gradients at and beside Sn. In our tests it moved some heavy elements' by next to nothing, and Bi's in Bi₂Se₃ by over half."], "values": {"sites": {"Sn": {"isomer_shift_mm_per_s": 1.98, "quadrupole_splitting_mm_per_s": 2.21, "Vzz_1e21_V_per_m2": -26.6, "asymmetry": 0, "Vzz_axis": "along c"}}}, "structure": {"cell": {"a": 3.059, "c": 13.476}, "sites": [["Ti", "2g", 0, 0, 0.3278], ["Ti", "2h", "1/3", "2/3", 0.1616], ["Zn", "1a", 0, 0, 0], ["Sn", "1d", "1/3", "2/3", 0.5], ["N", "2i", "2/3", "1/3", 0.2424]], "relaxed_in": "r²SCAN", "starting_structure": "a calculated one from the Open Quantum Materials Database"}, "ground_state": {"method": "r²SCAN", "program": "dft", "energy_above_hull_meV_per_atom": 39, "magnetic_order": "none"}, "notes_on_the_results": {"notes": ["By Löwdin's projections, Sn's valence shell holds 1.41 s and 2.95 p electrons, of which the p orbital along the axis of Vzz holds 1.26 electrons, and the two across it 0.85 each on average. These counts move charge from anions to cations, so they compare only between sites with like neighbours, and to about 0.03 electron. In our tests such counts followed large changes of a gradient, but not always those of about 10%. In a few test crystals an s electron was worth about +3.6 mm/s of shift, and a p electron −0.4."]}, "run_times": {"this_property": ["r²SCAN single point with electric field gradients (8 atoms, 4,374 k-points): 22 s on 16 vCPUs (AMD EPYC).", "r²SCAN single point with electric field gradients (8 atoms, 2,205 k-points): 40 s on 4 vCPUs (AMD EPYC).", "r²SCAN single point (8 atoms, 1,024 k-points): 30 s on 4 vCPUs (AMD EPYC).", "Together these used 11 vCPU-minutes."]}}